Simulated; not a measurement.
{"formula": "Zr3Se", "space_group": "Pnma", "property": "dilute substitutional solute", "of": {"solute": "Si"}, "method": {"name": "r²SCAN supercell, relaxed in a fixed cell and corrected for its strain", "program": "dft", "known_error": "In pure non-magnetic metals, plain r²SCAN missed 22 measured heats of solution by 0.13 eV on average and up to 0.5, 32 changes of volume by 0.6 Å³ and up to 3.8, with transition metals' the worst, and 18 bindings with a vacancy by 0.07 eV and up to 0.2, and all three heats at saturation were 0.3 to 0.7 eV too high; no compound was checked."}, "notes": ["One atom of Si took the place of one of Se or Zr in a supercell of 64 atoms that repeats every 11.4 Å, and the atoms were relaxed in the fixed cell. Each of three unlike sites was calculated.", "An element's sites are numbered in the order in which the structure lists them."], "structure": {"cell": {"a": 6.708, "b": 8.734, "c": 5.679}, "sites": [["Zr", "4c", 0.0233, 0.25, 0.1267], ["Zr", "8d", 0.1995, 0.0402, 0.6282], ["Se", "4c", 0.3956, 0.25, 0.9047]], "relaxed_in": "r²SCAN", "starting_structure": "a calculated one from the Alexandria database"}, "values": {"replaces": "Se", "heat_of_solution_from_its_element_eV": -2.48, "chemical_potential_of_the_replaced_atom_for_that_heat_from_its_element_eV": -3.17, "heat_of_solution_at_saturation_eV": 0.14, "change_of_volume_Å3_per_solute_atom": 0.4}, "ground_state": {"method": "r²SCAN", "program": "dft", "energy_above_hull_meV_per_atom": 9, "magnetic_order": "none"}, "notes_on_the_results": {"notes": ["Its heat of solution on Se is −2.48 eV, counted from Si (space group Fd-3m), so dissolving it gives off heat. That is for the growth of the host that favours the solute most, with a chemical potential, counted from the element at 0 K, of −3.17 eV for Se, in equilibrium with elemental Zr and solid Zr₂Se from the Materials Project. The heat would be 0.99 eV on Zr1 and 1.23 eV on Zr2, in the growth that favours each. At saturation the heat on Se is 0.14 eV, with chemical potentials, counted from the elements at 0 K, of −2.62 eV for Si and −3.17 eV for Se, in equilibrium with solid Zr₂Se from the Materials Project and solid Zr₆SiSe₂ (structure by analogy). That heat depends on how stable solid Zr₆SiSe₂ really is, for which only a predicted structure was used. The higher the heat at saturation, the less dissolves.", "With the Si on Se, relaxing moves the nearest atoms: 9 Zr by 0.03 Å inwards on average. The Si stays on the site, and as nearest neighbours has 9 Zr at 2.72 to 3.06 Å. By the cell's stress and the host's bulk modulus, each atom of Si would swell the crystal by 0.4 Å³, or 2% of a mean atom's volume. This state has no moments, and no run started with one on the solute.", "On Zr1 the Si would change the volume by −3.3 Å³, ends 0.54 Å off the site, and has 1 Se at 2.68 Å and 5 Zr at 2.86 to 3.09 Å. On Zr2 it would change the volume by −3.0 Å³, and has 3 Se at 2.74 to 3.08 Å and 6 Zr at 2.81 to 3.29 Å.", "No site between the atoms was calculated. Each cell was relaxed again after the Si had been pushed 0.3 Å off its place, so that no symmetry could hold it. That gained no more than 0.02 eV. A lower form may still have been missed. Zero-point motion and the entropy of vibrations are left out."]}, "run_times": {"this_property": ["Choice of a supercell: 3 s on 16 vCPUs (AMD EPYC).", "r²SCAN single point, 9 runs: from 48 s (16 atoms, 500 k-points) to 11 min (64 atoms, 5×5×5 k-mesh) on 16 vCPUs (Intel Xeon), summing to 36 min.", "r²SCAN relaxation in a fixed cell, 9 runs (64 atoms, 16 k-points): from 77 s (4 steps) to 3.6 min (5 steps) on 16 vCPUs (Intel Xeon), summing to 22 min.", "Together these used 16 vCPU-hours.", "Its runs, timed or not, include those on the perfect crystal, but not any shared ones behind its elements' energies and its competing phases."]}}